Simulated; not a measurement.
{"formula": "Cs2NpO2Cl4", "space_group": "C2/m", "property": "relaxed structure and formation energy", "method": {"name": "r²SCAN+rVV10", "program": "dft", "known_error": "On compounds of Pa to Cm in our tests, with or without rVV10, it missed over 50 measured formation enthalpies by 0.07 to 0.08 eV per atom and 147 volumes by 2.2% on average."}, "notes": ["A learned potential took the relaxation's first steps, and DFT finished it. No distortion of lower symmetry was looked for, except any that an order of spins or orbitals brings, so the crystal may be unstable against one.", "The values with spin–orbit coupling rest on a further run, with no atom moved and the spins started along c. All the others leave it out. With Pa to Cm we haven't tested the coupling's effect on the formation energy against measurement, and it can differ much between functionals and between programs.", "The hull is built from a list of measured and predicted phases of these elements, in the same method. Most of those were relaxed by a learned potential and then loosely by DFT, which in a few left the potential's cell as it was.", "In our tests the cohesive energies of Th to Cm missed by up to 1 eV per atom.", "The formation energy is relative to bcc Cs, α-Np, O₂ molecules and Cl₂ molecules.", "A partly filled 5f shell has several states in r²SCAN, and a calculation can end in one that is up to 0.1 eV per atom above the lowest, with another gap and another ranking of the magnetic orders.", "The moments on neptunium are the spins alone, without the orbital moment, which opposes the spin and is usually as large or larger. The real moments on neptunium, and their order, may be quite different, or they may vanish.", "Neptunium has no stable isotope, so this crystal is radioactive.", "With spin–orbit coupling a gap in r²SCAN+rVV10 is usually too narrow, so it needn't be nearer the real one than the gap without.", "r²SCAN+rVV10 can choose the wrong magnetic order, or give one to a crystal that really has none."], "caution": "Some of these results are doubtful; see the notes after them.", "values": {"formation_energy_eV_per_atom": -2.489, "energy_above_hull_meV_per_atom": 0, "cohesive_energy_eV_per_atom": 4.42, "band_gap_eV": 1.32, "gap_is_direct": true, "least_direct_gap_eV": 1.32, "density_g_per_cm3": 4.45, "volume_Å3_per_atom": 28.08, "magnetic_order": "ferromagnetic", "kind_of_order_is_decided_in_this_method": false, "net_moment_μB_per_formula_unit": 1.0, "formation_energy_with_spin_orbit_eV_per_atom": -2.5, "band_gap_with_spin_orbit_eV": 0.97, "dimensions_of_bonding": 3, "is_polar": false, "nearest_neighbours_Å": {"Np–O": 1.76, "Np–Cl": 2.65, "Cs–O": 3.21}, "neighbours": {"Cs": "3 O (1 at 3.21 and 2 at 3.83 Å) and 8 Cl (4 at 3.52, 2 at 3.54 and 2 at 3.60 Å) [1 more O at 4.49 Å]", "Np": "2 O at 1.76 Å (180° apart) and 4 Cl at 2.65 Å [NpO₂Cl₄ octahedron, uneven bonds]", "O": "1 Np at 1.76 Å and 3 Cs (1 at 3.21 and 2 at 3.83 Å)", "Cl": "1 Np at 2.65 Å and 4 Cs (2 at 3.52, 1 at 3.54 and 1 at 3.60 Å)"}, "lowest_mixture_of_other_formulas": [{"formula": "Cs7Np3O6Cl12", "space_group": "I-43d", "share_of_atoms": 0.889, "formation_energy_eV_per_atom": -2.538, "structure_is_from": "the Materials Project"}, {"formula": "NpO2Cl2", "space_group": "Pnma", "share_of_atoms": 0.079, "formation_energy_eV_per_atom": -2.423, "structure_is_by_analogy": true}, {"formula": "Cl2", "space_group": "Cmce", "share_of_atoms": 0.032, "formation_energy_eV_per_atom": -0.207, "structure_is_from": "the Materials Project"}], "energy_above_that_mixture_meV_per_atom": -34}, "measured": ["Measured: formation enthalpy -2056.1 kJ/mol (298.15 K)."], "structure": {"cell": {"a": 11.788, "b": 7.533, "c": 5.805, "beta": 101.37}, "sites": [["Cs", "4i", 0.3333, 0, 0.6759], ["Np", "2a", 0, 0, 0], ["O", "4i", 0.1198, 0, 0.236], ["Cl", "8j", 0.1003, 0.2533, 0.7947]], "relaxed_in": "r²SCAN+rVV10", "before_relaxation": {"source": "a calculated one from the Alexandria database", "space_group": "C2/m", "cell": {"a": 12.215, "b": 7.789, "c": 5.969, "beta": 99.97}, "sites": [["Cs", "4i", 0.3327, 0, 0.6796], ["Np", "2a", 0, 0, 0], ["O", "4i", 0.1161, 0, 0.2301], ["Cl", "8j", 0.098, 0.2482, 0.7994]]}}, "notes_on_the_results": {"notes": ["Another state ties with parallel spins, which are shown by convention.", "The lowest orders that were compared lie within 1 meV per magnetic atom of each other, so in this method the crystal would order only below about 10 K, if at all, unless other pairs of spins couple more strongly.", "Another structure of this formula, one built by analogy in space group C2/m too but with its atoms arranged differently, lies 11 meV per atom above the crystal.", "The relaxed crystal is itself among the listed phases, one built by analogy with a form of Cs₂UO₂Cl₄.", "The magnetic order is undecided, since the lowest states are too close to rank with confidence.", "The gap depends on the order: in r²SCAN+rVV10 and on the same k-points, another state, with opposed spins and no net moment, has a gap that is 0.07 eV wider.", "The band gap is direct, at the zone-boundary point k = (0.5, 0.5, 0). Both edges of the gap belong to the majority spin. r²SCAN puts the filled 5f levels of neptunium too high and the empty ones too low, so the real gap may be much wider than r²SCAN's, as it was by 1.5 to 2 eV in our tests of three dioxides. Here k is in the reciprocal axes of the conventional cell."]}, "run_times": {"relaxation_and_ground_state": ["The learned potential PET-OMat, first guess at the structure, which DFT may not use (9 atoms): 10 s on 4 vCPUs (AMD EPYC).", "r²SCAN+rVV10 single point, 10 runs: from 10 s (9 atoms, 24 k-points, light settings) to 54 s (18 atoms, 15 k-points, spin-polarised, light settings) on 4 vCPUs, summing to 4.8 min.", "r²SCAN+rVV10 single point, 11 runs (spin-polarised): from 15 s (18 atoms, 16 k-points, light settings) to 61 s (18 atoms, 120 k-points) on 16 vCPUs (AMD EPYC), summing to 4.6 min.", "r²SCAN+rVV10 relaxation (9 atoms, 36 k-points, spin-polarised, 5 steps): 39 s on 16 vCPUs (AMD EPYC).", "r²SCAN+rVV10 single point with band energies, 2 runs (9 atoms, 240 k-points, spin-polarised): 28 s (bands at 30 k-points) and 34 s (bands at 85 k-points) on 16 vCPUs (AMD EPYC).", "r²SCAN+rVV10 single point with band energies (9 atoms, 24 k-points, bands at 17 k-points, spin-polarised): 28 s on 4 vCPUs (AMD EPYC).", "r²SCAN+rVV10+SOC single point with band energies, 2 runs (9 atoms, 24 k-points): 38 s (bands at 17 k-points) and 2.5 min (with a search for the band edges over many further k-points) on 16 vCPUs (AMD EPYC).", "Together these used 2.9 vCPU-hours."]}}